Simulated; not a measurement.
{"formula": "YMg14Sn", "space_group": "Amm2", "property": "relaxed structure and formation energy", "method": {"name": "r²SCAN", "program": "dft", "known_error": "On alloys and other crystals with few anions or none in our tests, it missed measured formation enthalpies by 0.05 eV per atom and volumes by 1.5% on average. Its competing phases and elements may have used any of our builds. Put on one zero, their energies agreed within 0.13 meV per atom in nine of ten, but about one magnetic run in fifty ended in another state."}, "notes": ["A learned potential took the relaxation's first steps, and DFT finished it. No distortion of lower symmetry was looked for, except any that an order of spins or orbitals brings, so the crystal may be unstable against one.", "The values with spin–orbit coupling rest on a further run, with no atom moved. All the others leave it out.", "The hull is built from a list of measured and predicted phases of these elements, in the same method. Most of those were relaxed by a learned potential and then loosely by DFT, which in a few left the potential's cell as it was.", "In our tests the cohesive energies of 22 transition metals missed by 0.4 eV per atom on average, and a compound carries its elements' errors in proportion.", "The states at the Fermi level are averaged over about 0.1 eV.", "A label such as Mg1 counts that element's sites, in the structure's order.", "The formation energy is relative to hcp Y (ferromagnetic in r²SCAN, unlike the real metal; the moments lower that metal by about 40 meV per Y atom), hcp Mg and grey Sn.", "The relaxed crystal is itself among the listed phases, one from the Materials Project.", "r²SCAN puts grey tin, the reference for Sn, about 0.1 eV per atom too far below white tin, the metal (against the real difference in Mehl et al., arXiv:2010.07168). So a metal's formation energy can be about 0.1 eV too high for each Sn atom, as our fit to measured intermetallics also finds, with a wide scatter. That changes its energy above the hull only where elemental Sn is a competing phase."], "caution": "Some of these results are doubtful; see the notes after them.", "values": {"formation_energy_eV_per_atom": -0.058, "energy_above_hull_meV_per_atom": 69, "cohesive_energy_eV_per_atom": 2.02, "band_gap_eV": 0.0, "states_at_fermi_level_per_eV_per_atom": 0.42, "unenhanced_sommerfeld_coefficient_mJ_per_K2_per_mol_of_atoms": 1.0, "density_g_per_cm3": 2.45, "volume_Å3_per_atom": 23.25, "magnetic_order": "none", "formation_energy_with_spin_orbit_eV_per_atom": -0.058, "band_gap_with_spin_orbit_eV": 0.0, "states_at_fermi_level_with_spin_orbit_per_eV_per_atom": 0.42, "dimensions_of_bonding": 3, "is_polar": true, "nearest_neighbours_Å": {"Mg–Mg": 3.11, "Mg–Sn": 3.15, "Y–Sn": 3.16}, "neighbours": {"Y": "2 Sn at 3.16 Å and 10 Mg at 3.23 to 3.27 Å", "Mg1, Mg2 and Mg6": "12 Mg at 3.12 to 3.28 Å [anticuboctahedron]", "Mg3": "11 Mg at 3.16 to 3.26 Å and 1 Sn at 3.17 Å [anticuboctahedron]", "Mg4": "11 Mg at 3.14 to 3.27 Å and 1 Y at 3.24 Å [anticuboctahedron]", "Mg5": "8 Mg at 3.11 to 3.25 Å, 2 Sn at 3.15 and 3.34 Å and 2 Y at 3.23 and 3.26 Å [anticuboctahedron]", "Mg7": "10 Mg at 3.13 to 3.27 Å, 1 Sn at 3.24 Å and 1 Y at 3.27 Å [anticuboctahedron]", "Sn": "10 Mg at 3.15 to 3.34 Å and 2 Y at 3.16 Å [anticuboctahedron]"}, "lowest_mixture_of_other_formulas": [{"formula": "Mg", "share_of_atoms": 0.812}, {"formula": "YMgSn", "space_group": "I4/mmm", "share_of_atoms": 0.188, "formation_energy_eV_per_atom": -0.678, "structure_is_by_analogy": true}], "energy_above_that_mixture_meV_per_atom": 69}, "structure": {"cell": {"a": 10.387, "b": 6.315, "c": 11.344}, "sites": [["Y", "2a", 0, 0, 0], ["Mg", "2b", 0.5, 0, 0.0033], ["Mg", "2b", 0.5, 0, 0.5016], ["Mg", "4c", 0.2435, 0, 0.341], ["Mg", "4c", 0.2571, 0, 0.8388], ["Mg", "4d", 0, 0.2459, 0.7504], ["Mg", "4e", 0.5, 0.2467, 0.2541], ["Mg", "8f", 0.2569, 0.2484, 0.0916], ["Sn", "2a", 0, 0, 0.5091]], "relaxed_in": "r²SCAN", "before_relaxation": {"source": "a calculated one from the Alexandria database", "space_group": "Amm2", "cell": {"a": 10.463, "b": 6.325, "c": 11.399}, "sites": [["Y", "2a", 0, 0, 0], ["Mg", "2b", 0.5, 0, 0.0007], ["Mg", "2b", 0.5, 0, 0.4997], ["Mg", "4c", 0.2428, 0, 0.3398], ["Mg", "4c", 0.2541, 0, 0.8381], ["Mg", "4d", 0, 0.2462, 0.7501], ["Mg", "4e", 0.5, 0.2474, 0.2517], ["Mg", "8f", 0.2557, 0.2476, 0.0905], ["Sn", "2a", 0, 0, 0.5081]]}}, "notes_on_the_results": {"notes": ["Learned potentials relaxed some other structures of this formula and put them higher, and DFT didn't calculate them, so one may still be lower. The nearest is in space group P-6m2, and is estimated to lie about 30 meV per atom higher.", "No moments survive from a start with parallel spins."]}, "run_times": {"relaxation_and_ground_state": ["The learned potential PET-MAD, first guess at the structure, which DFT may not use (16 atoms): 11 s on 4 vCPUs (Intel Xeon).", "r²SCAN single point, 2 runs (16 atoms): 22 s (108 k-points, light settings) and 24 s (24 k-points, spin-polarised) on 4 vCPUs (AMD EPYC).", "r²SCAN single point, 2 runs (16 atoms): 13 s (108 k-points, spin-polarised, light settings) and 34 s (648 k-points) on 16 vCPUs (AMD EPYC).", "r²SCAN relaxation, 2 runs (16 atoms, 5 steps): 14 s (108 k-points) and 47 s (648 k-points) on 16 vCPUs.", "r²SCAN single point with band energies (16 atoms, 120 k-points, bands at 134 k-points): 23 s on 16 vCPUs (AMD EPYC).", "r²SCAN single point with density of states (16 atoms, 75 k-points, 600-point k-mesh for the density of states): 17 s on 16 vCPUs (AMD EPYC).", "r²SCAN+SOC single point with density of states (16 atoms, 75 k-points, 600-point k-mesh for the density of states): 57 s on 16 vCPUs (AMD EPYC).", "Together these used 58 vCPU-minutes."]}}